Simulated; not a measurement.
{"formula": "Cr2GeS4", "space_group": "Fd-3m", "property": "lattice thermal conductivity", "of": {"temperature_K": 300}, "method": {"name": "harmonic phonons by finite displacements in r²SCAN", "program": "Our DFT code for the forces and phonopy 4.13 for the interpolation, with our own scripts for the force constants and sums", "known_error": "In our tests of r²SCAN, 11 of 136 crystals with a measured structure had an imaginary mode, and in 7 crystals whose lowest mode was at 20i to 73i cm⁻¹, VASP's lay within 9 cm⁻¹ of it."}, "notes": ["The electrons are smeared by 0.15 eV, which weakens any anomaly that comes from the Fermi surface.", "The k-points can move a metal's low modes far: in our tests a denser mesh raised one by half in one metal, and made a large imaginary one real in another.", "The remaining notes are on the crystal's structure and ground state.", "Without a U, r²SCAN can turn an insulating sulfide or selenide with moments into a metal, as r²SCAN did GaV₄S₈ in our tests, though most such metals had no gap in HSE06 either.", "r²SCAN can give a metal moments that are too large, or that the real one lacks, and can choose the wrong order."], "caution": "Some of these results are doubtful; see the notes after them.", "values": {"conductivity_W_per_m_K": null}, "structure": {"origin_choice": 2, "cell": {"a": 10.28}, "sites": [["Cr", "16c", 0, 0, 0], ["Ge", "8b", 0.375, 0.375, 0.375], ["S", "32e", 0.2356, 0.2356, 0.2356]], "relaxed_in": "r²SCAN", "starting_structure": "a calculated one from the Open Quantum Materials Database"}, "ground_state": {"method": "r²SCAN", "program": "our DFT code", "energy_above_hull_meV_per_atom": 86, "magnetic_order": "ferromagnetic"}, "notes_on_the_results": {"notes": ["No conductivity was calculated, since the Boltzmann equation needs every phonon to be real.", "The imaginary modes weren't calculated again with more k-points, although too few can make one where the bands are steep.", "There are imaginary modes at 2 of the 3 wavevectors that were calculated. The lowest calculated mode is 57i cm⁻¹ at X. It has 63% of its kinetic energy on S and 34% on Cr, and moves the atoms mostly across the wavevector. S moves furthest. So in r²SCAN the crystal would distort at 0 K, but that functional can invent such a mode in a magnetic metal. In our test it gave a stable ferromagnet (hcp Co) a mode of about 250i cm⁻¹ in two codes, where PBEsol has a real one at 266 cm⁻¹."]}, "run_times": {"this_property": ["Our DFT code, r²SCAN single point (14 atoms, 6×6×6 k-mesh, spin-polarised): 19 s on 4 vCPUs (AMD EPYC).", "Our DFT code, r²SCAN single point, 14 runs (spin-polarised): from 34 s (14 atoms, 6×6×6 k-mesh) to 2.5 min (28 atoms, 108 k-points) on 16 vCPUs, summing to 24 min.", "phonopy, phonon spectrum and thermal properties from given force constants (14 atoms): 2 s on 4 vCPUs (AMD EPYC).", "phonopy, phonon density of states from given force constants (14 atoms): 2 s on 4 vCPUs (AMD EPYC).", "Together these used 6.4 vCPU-hours."]}}